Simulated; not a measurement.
{"formula": "MgAgGa6", "space_group": "Cmmm", "property": "orbital make-up of the electronic states", "method": {"name": "r²SCAN, with Löwdin's projections of the states", "program": "our DFT code", "known_error": "In our tests on 61 crystals, our DFT code and VASP agreed within 0.05 eV on a centre and 1 point on a share nine times in ten, but another choice of orbitals often changes a share by 10 to 60% of itself, and typically moves a centre by 0.1 eV, or by 0.3 for an early metal's d and 0.7 for a metal's p."}, "notes": ["Our DFT code projects the states on free atoms' orbitals, made orthogonal by Löwdin's method, and our own script averages over energy, so counts and shares are approximate.", "A shell's centre is the mean energy of the middle 80% of its filled states, over all its element's atoms, and its marks are the means around their 10% and 90% points. Its count includes its share of the bonds, so a formally empty shell has one too.", "Energies are from the Fermi level, and states are counted down to −12 eV, or −17 for Ga 4s and Ga 4p. A shell may have gaps between its marks, so its centre is a mean and needn't be a level. Weight in a distant band can pull a mark far out, and the centre too.", "Densities of states are of both spins, and are converged to about 5%, except beside narrow peaks and in dips. Those at the Fermi level are averaged over about 0.1 eV, so beside a steep edge they take in its tail.", "The rest of the states lies in shells that aren't named, such as most elements' outer s, or in no orbital, as between the atoms. Most metals' empty p shells aren't projected on, so their neighbours' counts and shares take in part of that weight."], "structure": {"cell": {"a": 6.364, "b": 9.715, "c": 4.705}, "sites": [["Mg", "2a", 0, 0, 0], ["Ag", "2b", 0.5, 0, 0], ["Ga", "4e", 0.25, 0.25, 0], ["Ga", "4h", 0.2919, 0, 0.5], ["Ga", "4j", 0, 0.207, 0.5]], "relaxed_in": "r²SCAN", "starting_structure": "a calculated one from the Alexandria database"}, "values": {"filled_shells": {"Ag 4d": {"electrons_per_atom": 9.7, "centre_eV": -5.5, "lower_mark_eV": -6.4, "upper_mark_eV": -4.2}, "Ga 4s": {"electrons_per_atom": 1.3, "centre_eV": -5.55, "lower_mark_eV": -9.7, "upper_mark_eV": -1.2}, "Ga 4p": {"electrons_per_atom": 2.0, "centre_eV": -4.0, "lower_mark_eV": -8.7, "upper_mark_eV": -0.7}}, "states_at_the_fermi_level_per_eV_per_atom": 0.35, "mean_states_per_eV_per_atom_in_ranges_from_the_fermi_level": {"−1.5 to 0 eV": 0.35, "−0.3 to 0 eV": 0.33, "0 to 0.3 eV": 0.37, "0 to 1.5 eV": 0.38}, "shares_at_the_fermi_level_percent": {"Ga 4p": 67, "Ga 4s": 22, "Ag 4d": 2, "the rest": 9}, "states_at_the_fermi_level_per_eV_per_atom_of_its_element": {"Ag 4d": 0.061, "Ga 4s": 0.1, "Ga 4p": 0.31}}, "ground_state": {"method": "r²SCAN", "program": "our DFT code", "energy_above_hull_meV_per_atom": 137, "magnetic_order": "none"}, "notes_on_the_results": {"notes": ["Within 1.5 eV of the Fermi level the density of states, per eV and atom and averaged over about 0.1 eV, is highest (0.41) at +1.10 eV. Within 1.5 eV of the Fermi level it is lowest (0.32) at −1.45 eV."]}, "run_times": {"this_property": ["Our DFT code, r²SCAN single point with density of states (8 atoms, 392 k-points, 2,366-point k-mesh for the density of states): 22 s on 16 vCPUs (AMD EPYC)."]}}